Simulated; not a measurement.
{"formula": "Ba3Ta5O15", "space_group": "P4/mbm", "property": "phonon spectrum", "method": {"name": "harmonic phonons by finite displacements in r²SCAN", "program": "Our DFT code for the forces and phonopy 4.13 for the interpolation, with our own scripts for the force constants and sums", "known_error": "In our tests of r²SCAN, 11 of 136 crystals with a measured structure had an imaginary mode, and in 7 crystals whose lowest mode was at 20i to 73i cm⁻¹, VASP's lay within 9 cm⁻¹ of it."}, "notes": ["The force constants are from frozen waves at 6 distinct wavevectors, on a superlattice that is at least 7 Å across. The softest waves were calculated again with more k-points.", "The electrons are smeared by 0.15 eV, which weakens any anomaly that comes from the Fermi surface.", "The zone's boundary is listed only where a wave doubles the cell.", "In a metal an imaginary mode can depend on the functional: in our test on a compound without moments, one of about 70i cm⁻¹ in r²SCAN was a real 75 in PBEsol.", "The k-points can move a metal's low modes far: in our tests a denser mesh raised one by half in one metal, and made a large imaginary one real in another.", "The dispersion's lines are in the reciprocal axes of the conventional cell, and run from Γ up to the wave that doubles the primitive cell. A point with * is interpolated, which is least sure for the lowest branches, and can make a real mode imaginary. On a superlattice under 10 Å across, a low mode with * can be off by half or more, as one was in our test of HfVGe. Only the lowest and the highest modes are listed, and … stands for the rest.", "A negative frequency is an imaginary one.", "The values leave out spin–orbit coupling."], "caution": "Some of these results are doubtful; see the notes after them.", "values": {"has_imaginary_modes": true, "most_imaginary_frequency_cm-1": -13, "most_imaginary_at": "A", "highest_frequency_cm-1": 900, "optical_frequencies_at_gamma_cm-1": [21, 37, 37, 48, 56, 57, 59, 63, 63, 71, 71, 75, 79, 85, 86, 86, 86, 86, 89, 89, 90, 90, 91, 91, 96, 111, 111, 118, 121, 121, 135, 136, 137, 137, 141, 141, 151, 159, 165, 167, 171, 171, 199, 199, 204, 208, 209, 214, 220, 231, 231, 243, 245, 245, 256, 266, 270, 270, 272, 273, 273, 275, 275, 278, 281, 281, 281, 285, 294, 294, 298, 303, 309, 309, 309, 309, 309, 309, 319, 323, 323, 324, 325, 333, 336, 336, 337, 337, 344, 347, 351, 351, 353, 360, 374, 374, 399, 399, 416, 430, 430, 462, 462, 476, 477, 519, 520, 526, 528, 538, 538, 546, 547, 547, 551, 551, 552, 554, 557, 559, 559, 565, 625, 629, 629, 638, 639, 701, 701, 709, 758, 758, 806, 816, 849], "frequencies_at_zone_boundary_cm-1": {"A": [-13, -13, 29, 29, 64, 64, 67, 67, 80, 80, 89, 89, 91, 91, 105, 105, 106, 106, 115, 115, 117, 117, 117, 117, 126, 126, 127, 127, 136, 136, 157, 157, 159, 159, 162, 162, 168, 168, 173, 173, 189, 189, 192, 192, 199, 199, 202, 202, 216, 216, 216, 216, 230, 230, 231, 231, 237, 237, 246, 246, 249, 249, 265, 265, 276, 276, 290, 290, 295, 295, 299, 299, 303, 303, 324, 324, 325, 325, 337, 337, 358, 358, 360, 360, 367, 367, 372, 372, 380, 380, 410, 410, 418, 418, 420, 420, 421, 421, 429, 429, 431, 431, 437, 437, 443, 443, 456, 456, 511, 511, 538, 538, 546, 546, 585, 585, 610, 610, 623, 623, 627, 627, 653, 653, 654, 654, 662, 662, 793, 793, 796, 796, 850, 850, 865, 865, 894, 894], "R": [-13, -13, 27, 27, 62, 62, 66, 66, 88, 88, 91, 91, 99, 99, 101, 101, 102, 102, 106, 106, 117, 117, 120, 120, 121, 121, 136, 136, 142, 142, 146, 146, 156, 156, 157, 157, 178, 178, 183, 183, 188, 188, 193, 193, 201, 201, 206, 206, 212, 212, 213, 213, 216, 216, 229, 229, 241, 241, 244, 244, 259, 259, 265, 265, 268, 268, 279, 279, 292, 292, 304, 304, 306, 306, 319, 319, 324, 324, 342, 342, 352, 352, 353, 353, 369, 369, 387, 387, 390, 390, 400, 400, 404, 404, 423, 423, 427, 427, 429, 429, 431, 431, 439, 439, 442, 442, 457, 457, 519, 519, 539, 539, 544, 544, 569, 569, 621, 621, 624, 624, 625, 625, 653, 653, 654, 654, 662, 662, 780, 780, 819, 819, 840, 840, 864, 864, 895, 895], "Z": [-2, -2, 23, 30, 54, 54, 67, 69, 78, 78, 95, 97, 97, 105, 105, 106, 106, 107, 108, 111, 117, 117, 120, 120, 122, 124, 124, 132, 134, 141, 148, 154, 154, 170, 170, 171, 171, 173, 174, 176, 185, 189, 189, 191, 191, 200, 200, 201, 210, 212, 213, 218, 222, 228, 228, 232, 232, 242, 242, 244, 251, 263, 263, 268, 268, 273, 278, 278, 286, 292, 296, 296, 299, 308, 318, 318, 319, 319, 329, 351, 353, 356, 369, 374, 374, 376, 383, 383, 390, 394, 397, 397, 398, 398, 416, 421, 426, 429, 429, 432, 432, 437, 440, 440, 440, 441, 456, 457, 509, 536, 536, 536, 546, 546, 554, 590, 610, 610, 617, 628, 633, 633, 653, 653, 653, 655, 659, 664, 764, 814, 818, 820, 820, 849, 849, 874, 889, 900], "X": [27, 27, 37, 37, 44, 44, 51, 51, 55, 55, 69, 69, 75, 75, 75, 75, 82, 82, 82, 82, 87, 87, 89, 89, 92, 92, 92, 92, 105, 105, 114, 114, 125, 125, 136, 136, 140, 140, 145, 145, 157, 157, 179, 179, 191, 191, 200, 200, 210, 210, 216, 216, 238, 238, 248, 248, 259, 259, 264, 264, 269, 269, 273, 273, 277, 277, 284, 284, 292, 292, 293, 293, 296, 296, 305, 305, 312, 312, 313, 313, 316, 316, 326, 326, 328, 328, 330, 330, 332, 332, 336, 336, 344, 344, 354, 354, 363, 363, 383, 383, 404, 404, 425, 425, 467, 467, 474, 474, 521, 521, 529, 529, 534, 534, 542, 542, 550, 550, 554, 554, 556, 556, 561, 561, 590, 590, 633, 633, 638, 638, 698, 698, 735, 735, 784, 784, 834, 834], "M": [31, 31, 38, 38, 47, 47, 49, 49, 60, 60, 66, 66, 72, 72, 74, 74, 81, 81, 86, 86, 87, 87, 90, 90, 92, 92, 98, 98, 106, 106, 117, 117, 120, 120, 132, 132, 135, 135, 136, 136, 163, 163, 175, 175, 198, 198, 200, 200, 211, 211, 218, 218, 244, 244, 254, 254, 256, 256, 263, 263, 263, 263, 275, 275, 277, 277, 282, 282, 290, 290, 296, 296, 309, 309, 309, 309, 310, 310, 313, 313, 314, 314, 319, 319, 324, 324, 330, 330, 335, 335, 342, 342, 350, 350, 352, 352, 366, 366, 390, 390, 405, 405, 411, 411, 456, 456, 479, 479, 524, 524, 527, 527, 535, 535, 538, 538, 552, 552, 555, 555, 556, 556, 559, 559, 613, 613, 623, 623, 633, 633, 663, 663, 763, 763, 782, 782, 832, 832]}, "dispersion_cm-1": {"(ζ, 0, 0)": {"ζ = 0": [0, 0, 0, 21, 37, 37, 48, 56, 57, 59, 63, 63, 71, 71, 75, 79, 85, 86, 86, 86, 86, 89, "…", 709, 758, 758, 806, 816, 849], "ζ = 1/4*": [20, 23, 23, 36, 36, 47, 48, 54, 56, 56, 60, 64, 72, 74, 74, "…", 747, 764, 801, 823, 845], "ζ = 1/2": [27, 27, 37, 37, 44, 44, 51, 51, 55, 55, 69, 69, 75, 75, 75, 75, 82, 82, 82, 82, 87, 87, 89, 89, 92, 92, 92, 92, 105, 105, "…", 638, 638, 698, 698, 735, 735, 784, 784, 834, 834]}, "(ζ, ζ, 0)": {"ζ = 0": [0, 0, 0, 21, 37, 37, 48, 56, 57, 59, 63, 63, 71, 71, 75, 79, 85, 86, 86, 86, 86, 89, "…", 709, 758, 758, 806, 816, 849], "ζ = 1/4*": [24, 28, 28, 38, 43, 47, 50, 53, 55, 58, 58, 67, 72, 73, 76, "…", 758, 761, 798, 825, 842], "ζ = 1/2": [31, 31, 38, 38, 47, 47, 49, 49, 60, 60, 66, 66, 72, 72, 74, 74, 81, 81, 86, 86, 87, 87, 90, 90, 92, 92, 98, 98, 106, 106, "…", 633, 633, 663, 663, 763, 763, 782, 782, 832, 832]}, "(0, 0, ζ)": {"ζ = 0": [0, 0, 0, 21, 37, 37, 48, 56, 57, 59, 63, 63, 71, 71, 75, 79, 85, 86, 86, 86, 86, 89, "…", 709, 758, 758, 806, 816, 849], "ζ = 1/4*": [25, 29, 29, 42, 56, 56, 68, 70, 70, 73, 80, 80, 88, 89, 96, 96, 101, 102, 113, 115, 115, "…", 751, 794, 794, 831, 844, 867], "ζ = 1/2": [-2, -2, 23, 30, 54, 54, 67, 69, 78, 78, 95, 97, 97, 105, 105, 106, 106, 107, 108, 111, 117, 117, "…", 820, 820, 849, 849, 874, 889, 900]}}, "density_of_states": {"bin_width_cm-1": 50, "percent_of_modes": [3, 10, 12, 9, 9, 11, 9, 7, 7, 2, 4, 5, 5, 2, 1, 2, 2, 1], "percent_imaginary": 0.1}, "mean_frequency_cm-1": null, "zero_point_energy_meV_per_atom": null, "vibrational_entropy_J_per_K_mol_atoms": null, "isochoric_heat_capacity_J_per_K_mol_atoms": null}, "structure": {"cell": {"a": 12.637, "c": 3.982}, "sites": [["Ba", "2a", 0, 0, 0], ["Ba", "4g", 0.1693, 0.6693, 0], ["Ta", "2c", 0, 0.5, 0.5], ["Ta", "8j", 0.0766, 0.2131, 0.5], ["O", "2d", 0, 0.5, 0], ["O", "4h", 0.2813, 0.7813, 0.5], ["O", "8i", 0.0779, 0.2084, 0], ["O", "8j", 0.0067, 0.6563, 0.5], ["O", "8j", 0.0683, 0.8595, 0.5]], "relaxed_in": "r²SCAN", "starting_structure": "a calculated one from the Materials Project"}, "ground_state": {"method": "r²SCAN", "program": "our DFT code", "energy_above_hull_meV_per_atom": 0, "magnetic_order": "none"}, "notes_on_the_results": {"notes": ["There are imaginary modes at 3 of the 6 wavevectors that were calculated. The lowest calculated mode is 13i cm⁻¹ at A. It has 86% of its kinetic energy on Ba and 14% on O, and moves the atoms mostly perpendicular to c. Ba moves furthest. So the crystal, as calculated, would probably distort at 0 K, unless zero-point motion prevents it. Heat can make such a structure stable, which harmonic phonons can't show.", "The sums over the modes don't count as values, since they need every mode to be real. With every imaginary mode, which is 0.1% of all, taken as a real one of the same size, the sums over the zone give a mean frequency of 324 cm⁻¹, a zero-point energy of 60.2 meV per atom, and at 298 K an entropy of 23.1 and a heat capacity of 19.8 J/(K·mol of atoms). The lowest gap in the spectrum runs from 479 to 509 cm⁻¹.", "It's calculated as a metal, without LO–TO splitting, so if the real crystal has a gap, the top of each band of modes may be too low.", "The remaining notes are on the crystal's structure and ground state.", "The ground state's Fermi level lies about 0.5 eV above a gap of about 3.0 eV, with 2 electrons between them for every 46 atoms. A functional without exact exchange, or a high symmetry, can spread out a carrier that the real crystal traps."]}, "run_times": {"this_property": ["Our DFT code, r²SCAN single point, 145 runs: from 33 s (46 atoms, 96 k-points) to 16 min (92 atoms, 128 k-points) on 16 vCPUs, summing to 8.4 h.", "phonopy, phonon spectrum and thermal properties from given force constants (46 atoms): 3 s on 4 vCPUs (AMD EPYC).", "phonopy, phonon density of states from given force constants (46 atoms): 2 s on 4 vCPUs (AMD EPYC).", "phonopy, phonon dispersion from given force constants (46 atoms): 2 s on 4 vCPUs (AMD EPYC).", "Together these used 134 vCPU-hours."]}}